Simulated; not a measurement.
{"series": "A molecule breaks one of a surface atom's bonds (the etchant: H₂O₂; the proton's relay: none; the atom's end groups: H; the atom's bonds to the solid: 3; the kind of bond: one to the solid)", "what_changes": "the surface and its site, and where an atom has unlike bonds the one that breaks", "about": "These values are gathered from the members' own records, and the series may have further members that aren't given here. A pair of members is compared in the methods that have both. The methods disagree on it if two put it in opposite orders, each by more than any stated margin, and it's otherwise too close to tell if one is within that margin. Signs are counted likewise. A percentage is null where the mean size is within the margin. Agreement between methods doesn't show that they're right.", "quantities": [{"quantity": "the adsorption energy, in eV", "methods_and_checks": ["Plane-wave PAW DFT on slabs in VASP 6.6.1, with no zero-point terms. A learned potential proposed the structures, r²SCAN+rVV10 converged them, and any other method is a single point on those. Where 17 saddles from the same search were set against experiments, mostly for small molecules on silicon and metals, r²SCAN+rVV10's energy from the gas was off by 0.38 eV on average (70% of their mean size), and too low in 16. Against seven measured activation energies of eliminations from silanes, halodisilanes and germanes in the gas, r²SCAN+rVV10 with zero-point terms was off by 0.18 eV on average (8%), and missed our mark on the changes between like reactions (0.28 eV off, or about 100% of their mean size). On those molecules ωB97M-V (7%) and CCSD(T) (5%) met our marks. The highest step of one atom's removal didn't predict the measured activation energies of eight whole etches of Si and SiO₂, and missed our mark. Three of those, all by halogens or their atoms, had a stage for which no path to a stable product was found, and the other five were off by 0.8 eV on average (about 80%). These checks, and any counts of repeated searches, are from calculations in our DFT code, another code. The quickest 26 of 28 steps that were searched afresh in both codes had the same sort of outcome, though in one a search found only a part of the path. Their r²SCAN+rVV10 barriers and other energies differed by a mean 0.018 eV (under 2%), and by at most 0.05 eV but for two reaction energies (0.13 and 0.28 eV), whose searches probably found different products. The other 2 weren't compared. RPBE has no dispersion term, so can put a state that dispersion binds, as it does a large adsorbed molecule, far too high. The methods' agreement is therefore also counted without it."], "members": [{"member": "4H-SiC(0001), with one H on each top Si atom; site 1; (*C)₃SiH; bond to *C (a back bond)", "note": "Its own record lists a doubt.", "r²SCAN+rVV10": -0.17, "HSE06-D3(BJ)": -0.17, "rev-vdW-DF2": -0.16, "RPBE": 0.06}, {"member": "Si₀.₅Ge₀.₅(100)-(2×1), with one H on each dimer atom; site 4; (*Ge)₂(*GeH)SiH; bond to *Ge (a back bond)", "note": "Its own record lists a doubt. A search for the etchant's first reaction there has a record of its own.", "r²SCAN+rVV10": -0.32, "HSE06-D3(BJ)": -0.28, "rev-vdW-DF2": -0.29, "RPBE": 0.11}, {"member": "Si₀.₅Ge₀.₅(100)-(2×1), with one H on each dimer atom; site 5; (*Ge)(*Si)(*SiH)GeH; bond to *Ge (a back bond)", "note": "Its own record lists a doubt. A search for the etchant's first reaction there has a record of its own.", "r²SCAN+rVV10": -0.33, "HSE06-D3(BJ)": -0.28, "rev-vdW-DF2": -0.3, "RPBE": 0.11}, {"member": "Si₀.₅Ge₀.₅(100)-(2×1), with one H on each dimer atom; site 6; (*GeH)(*Si)₂SiH; bond to *GeH (a dimer bond)", "note": "Its own record lists a doubt. A search for the etchant's first reaction there has a record of its own.", "r²SCAN+rVV10": -0.33, "HSE06-D3(BJ)": -0.28, "rev-vdW-DF2": -0.3, "RPBE": 0.11}], "agreement": {"margin": 0.03, "all methods but RPBE": {"on_each_member's_sign": {"agree": 4, "disagree": 0}, "on_each_pair's_order": {"agree": 3, "disagree": 0, "too_close_to_tell": 3}}, "all methods": {"on_each_member's_sign": {"agree": 0, "disagree": 4}, "on_each_pair's_order": {"agree": 0, "disagree": 3, "too_close_to_tell": 3}}, "HSE06-D3(BJ) against r²SCAN+rVV10": {"on_each_member's_sign": {"agree": 4, "disagree": 0}, "on_each_pair's_order": {"agree": 3, "disagree": 0, "too_close_to_tell": 3}, "mean_difference": 0.035, "mean_absolute_difference_as_percent_of_the_mean_size": 12.2, "mean_absolute_difference_in_changes_between_members_as_percent_of_their_mean_size": 32.7}, "rev-vdW-DF2 against r²SCAN+rVV10": {"on_each_member's_sign": {"agree": 4, "disagree": 0}, "on_each_pair's_order": {"agree": 3, "disagree": 0, "too_close_to_tell": 3}, "mean_difference": 0.025, "mean_absolute_difference_as_percent_of_the_mean_size": 8.7, "mean_absolute_difference_in_changes_between_members_as_percent_of_their_mean_size": 12.2}, "RPBE against r²SCAN+rVV10": {"on_each_member's_sign": {"agree": 0, "disagree": 4}, "on_each_pair's_order": {"agree": 0, "disagree": 3, "too_close_to_tell": 3}, "mean_difference": 0.385, "mean_absolute_difference_as_percent_of_the_mean_size": 133.9, "mean_absolute_difference_in_changes_between_members_as_percent_of_their_mean_size": 130.6}}}, {"quantity": "the reaction energy, in eV", "methods_and_checks": ["Plane-wave PAW DFT on slabs in VASP 6.6.1, with no zero-point terms. A learned potential proposed the structures, r²SCAN+rVV10 converged them, and any other method is a single point on those. Where 17 saddles from the same search were set against experiments, mostly for small molecules on silicon and metals, r²SCAN+rVV10's energy from the gas was off by 0.38 eV on average (70% of their mean size), and too low in 16. Against seven measured activation energies of eliminations from silanes, halodisilanes and germanes in the gas, r²SCAN+rVV10 with zero-point terms was off by 0.18 eV on average (8%), and missed our mark on the changes between like reactions (0.28 eV off, or about 100% of their mean size). On those molecules ωB97M-V (7%) and CCSD(T) (5%) met our marks. The highest step of one atom's removal didn't predict the measured activation energies of eight whole etches of Si and SiO₂, and missed our mark. Three of those, all by halogens or their atoms, had a stage for which no path to a stable product was found, and the other five were off by 0.8 eV on average (about 80%). These checks, and any counts of repeated searches, are from calculations in our DFT code, another code. The quickest 26 of 28 steps that were searched afresh in both codes had the same sort of outcome, though in one a search found only a part of the path. Their r²SCAN+rVV10 barriers and other energies differed by a mean 0.018 eV (under 2%), and by at most 0.05 eV but for two reaction energies (0.13 and 0.28 eV), whose searches probably found different products. The other 2 weren't compared. RPBE has no dispersion term, so can put a state that dispersion binds, as it does a large adsorbed molecule, far too high. The methods' agreement is therefore also counted without it."], "members": [{"member": "4H-SiC(0001), with one H on each top Si atom; site 1; (*C)₃SiH; bond to *C (a back bond)", "note": "Its own record lists a doubt.", "r²SCAN+rVV10": -0.3, "HSE06-D3(BJ)": -0.29, "rev-vdW-DF2": -0.05, "RPBE": 0.88}, {"member": "Si(110), with one H on each top Si atom; site 1; (*Si)(*SiH)₂SiH; bond to *Si (a back bond)", "note": "Its own record lists a doubt. A search for the etchant's first reaction there has a record of its own.", "r²SCAN+rVV10": -4.44, "HSE06-D3(BJ)": -4.19, "rev-vdW-DF2": -4.16, "RPBE": -3.53}, {"member": "Si(110), with one H on each top Si atom; site 1; (*Si)(*SiH)₂SiH; bond to *SiH (a chain bond)", "note": "Its own record lists a doubt. A search for the etchant's first reaction there has a record of its own.", "r²SCAN+rVV10": -4.08, "HSE06-D3(BJ)": -3.93, "rev-vdW-DF2": -3.77, "RPBE": -2.99}, {"member": "Si₀.₅Ge₀.₅(100)-(2×1), with one H on each dimer atom; site 2; (*Ge)(*GeH)(*Si)SiH; bond to *Ge (a back bond)", "note": "Its own record lists a doubt. A search for the etchant's first reaction there has a record of its own.", "r²SCAN+rVV10": -3.75, "HSE06-D3(BJ)": -3.57, "rev-vdW-DF2": -3.46, "RPBE": -2.79}, {"member": "Si₀.₅Ge₀.₅(100)-(2×1), with one H on each dimer atom; site 2; (*Ge)(*GeH)(*Si)SiH; bond to *Si (a back bond)", "note": "Its own record lists a doubt. A search for the etchant's first reaction there has a record of its own.", "r²SCAN+rVV10": -4.29, "HSE06-D3(BJ)": -4.1, "rev-vdW-DF2": -3.98, "RPBE": -3.3}, {"member": "Si₀.₅Ge₀.₅(100)-(2×1), with one H on each dimer atom; site 4; (*Ge)₂(*GeH)SiH; bond to *Ge (a back bond)", "note": "Its own record lists a doubt. A search for the etchant's first reaction there has a record of its own.", "r²SCAN+rVV10": -3.75, "HSE06-D3(BJ)": -3.55, "rev-vdW-DF2": -3.48, "RPBE": -2.81}, {"member": "Si₀.₅Ge₀.₅(100)-(2×1), with one H on each dimer atom; site 5; (*Ge)(*Si)(*SiH)GeH; bond to *Ge (a back bond)", "note": "Its own record lists a doubt. A search for the etchant's first reaction there has a record of its own.", "r²SCAN+rVV10": -2.82, "HSE06-D3(BJ)": -2.6, "rev-vdW-DF2": -2.68, "RPBE": -2.03}, {"member": "Si₀.₅Ge₀.₅(100)-(2×1), with one H on each dimer atom; site 5; (*Ge)(*Si)(*SiH)GeH; bond to *Si (a back bond)", "note": "Its own record lists a doubt. A search for the etchant's first reaction there has a record of its own.", "r²SCAN+rVV10": -3.58, "HSE06-D3(BJ)": -3.37, "rev-vdW-DF2": -3.4, "RPBE": -2.75}, {"member": "Si₀.₅Ge₀.₅(100)-(2×1), with one H on each dimer atom; site 5; (*Ge)(*Si)(*SiH)GeH; bond to *SiH (a dimer bond)", "note": "Its own record lists a doubt. A search for the etchant's first reaction there has a record of its own.", "r²SCAN+rVV10": -4.68, "HSE06-D3(BJ)": -4.55, "rev-vdW-DF2": -4.41, "RPBE": -3.83}, {"member": "Si₀.₅Ge₀.₅(100)-(2×1), with one H on each dimer atom; site 6; (*GeH)(*Si)₂SiH; bond to *GeH (a dimer bond)", "note": "Its own record lists a doubt. A search for the etchant's first reaction there has a record of its own.", "r²SCAN+rVV10": -4.68, "HSE06-D3(BJ)": -4.55, "rev-vdW-DF2": -4.41, "RPBE": -3.83}, {"member": "Si₀.₅Ge₀.₅(100)-(2×1), with one H on each dimer atom; site 6; (*GeH)(*Si)₂SiH; bond to *Si (a back bond)", "note": "Its own record lists a doubt. A search for the etchant's first reaction there has a record of its own.", "r²SCAN+rVV10": -4.27, "HSE06-D3(BJ)": -4.08, "rev-vdW-DF2": -3.98, "RPBE": -3.29}], "agreement": {"margin": 0.03, "all methods but RPBE": {"on_each_member's_sign": {"agree": 11, "disagree": 0}, "on_each_pair's_order": {"agree": 52, "disagree": 0, "too_close_to_tell": 3}}, "all methods": {"on_each_member's_sign": {"agree": 10, "disagree": 1}, "on_each_pair's_order": {"agree": 52, "disagree": 0, "too_close_to_tell": 3}}, "HSE06-D3(BJ) against r²SCAN+rVV10": {"on_each_member's_sign": {"agree": 11, "disagree": 0}, "on_each_pair's_order": {"agree": 52, "disagree": 0, "too_close_to_tell": 3}, "mean_difference": 0.169, "mean_absolute_difference_as_percent_of_the_mean_size": 4.6, "mean_absolute_difference_in_changes_between_members_as_percent_of_their_mean_size": 5.7}, "rev-vdW-DF2 against r²SCAN+rVV10": {"on_each_member's_sign": {"agree": 11, "disagree": 0}, "on_each_pair's_order": {"agree": 52, "disagree": 0, "too_close_to_tell": 3}, "mean_difference": 0.26, "mean_absolute_difference_as_percent_of_the_mean_size": 7.0, "mean_absolute_difference_in_changes_between_members_as_percent_of_their_mean_size": 4.6}, "RPBE against r²SCAN+rVV10": {"on_each_member's_sign": {"agree": 10, "disagree": 1}, "on_each_pair's_order": {"agree": 52, "disagree": 0, "too_close_to_tell": 3}, "mean_difference": 0.943, "mean_absolute_difference_as_percent_of_the_mean_size": 25.5, "mean_absolute_difference_in_changes_between_members_as_percent_of_their_mean_size": 11.1}}}]}